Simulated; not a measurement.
{"formula": "OsGe2", "space_group": "C2/m", "property": "optical response and colour of a metal", "method": {"name": "r²SCAN", "program": "dft", "known_error": "In our tests on 21 metals, its reflectance near 633 nm missed the measured one by 4 percentage points in the median, but by 19 to 28 in copper, TiN and AuAl₂, and in an earlier test by 38 in VN."}, "notes": ["The spectrum is that of independent particles, without local fields or spin–orbit coupling. The free electrons' damping isn't calculated, but taken as 0.1 eV. The transitions between bands are smeared by 0.1 eV, and their lifetimes, which would smooth peaks and dips, are left out.", "A reflectance is a flat surface's at normal incidence, and the colour is that of its mirror reflection in daylight. They and ε are means over polarisations. The film is free-standing and has that mean ε, and the sunlight is AM1.5G. The sphere is far smaller than the wavelength, and a value for a range is a mean over photon energy."], "caution": "Some of these results are doubtful; see the notes after them.", "structure": {"cell": {"a": 8.995, "b": 3.112, "c": 7.711, "beta": 119.2}, "sites": [["Os", "4i", 0.1545, 0, 0.2012], ["Ge", "4i", 0.144, 0, 0.5321], ["Ge", "4i", 0.3987, 0, 0.1085]], "relaxed_in": "r²SCAN", "starting_structure": "a calculated one from the Materials Project"}, "values": {"unscreened_plasma_energy_of_free_electrons_eV": null, "polarisation_of_plasmon_and_onset": "none, as they are those of the mean ε", "lowest_plasmon_eV": null, "interband_onset_eV": null, "reflectance_percent": {"450 nm": 49, "550 nm": 47, "633 nm": 44, "650 nm": 44}, "permittivity_at_633_nm": {"ε1": 22, "ε2": 9.1}, "interband_ε2": {"0.5 eV": 7.9, "0.75 eV": 8.4, "1 eV": 6.6, "1.25 eV": 5.7, "1.5 eV": 6.9, "2 eV": 9.0, "3 eV": 18, "5 eV": 19}, "colour_CIELAB": {"L*": 74, "a*": -1, "b*": -2, "C*": 2}, "sunlight_absorbed_by_an_opaque_piece_percent": 55, "daylight_through_a_10_nm_film_percent": 25, "width_of_hyperbolic_range_eV": 0.0, "absorption_of_a_small_sphere_in_water_um2_per_um3": {"400 to 700 nm": 4.4, "700 to 1350 nm": 1.4}, "mean_interband_ε2_from_800_to_2500_nm": 7.1}, "ground_state": {"method": "r²SCAN", "program": "dft", "energy_above_hull_meV_per_atom": 0, "magnetic_order": "none"}, "notes_on_the_results": {"notes": ["In this method it is a semimetal, whose few free carriers depend on how the Fermi level is smeared. Their plasma energy comes out about 0.9 eV (1.2 at 5° from c, 0.7 along b and 0.6 nearly perpendicular to the bc plane), which is too rough to count as a value, and the plasmon gets none either.", "Up to 8 eV, the mean ε₂ of the transitions between bands has local peaks of 9.4 at 0.6 eV and 23 at 4.1 eV. It is already over 1 at 0.3 eV, the lowest energy that is looked at, so no onset is given.", "At 633 nm, depending on the polarisation, the reflectance runs from 42 to 47%, a contrast of 6 points by the unrounded values.", "The absorption of a small sphere of it in water has no strong, clear peak between 0.5 and 5 eV, but rises to 25 μm² per μm³ by 5 eV. The sphere's plasmon needs ε₁ near −3.5 and a small ε₂.", "From 4.53 eV to 5.35 eV, ε₁ is negative for one polarisation and positive for another. But to count as hyperbolic it has to be larger in size than ε₂ in both, and no such range is 0.05 eV wide. Within that stretch it comes nearest at 5.28 eV, where ε is −2.2 + 19i at 7° from a and 2.9 + 26i along b.", "The remaining notes are on the crystal's structure and ground state.", "The ground state's bands, in r²SCAN, touch or overlap only slightly, and that functional can close a real gap."]}, "run_times": {"this_property": ["r²SCAN single point with independent-particle optics (6 atoms, 675 k-points, 39 empty bands): 21 min on 4 vCPUs (AMD EPYC)."]}}